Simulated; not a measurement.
{"formula": "Li2Cd3Br8", "space_group": "C2/m", "property": "spin–orbit splittings at the band edges", "method": {"name": "r²SCAN with spin–orbit coupling", "program": "dft", "known_error": "In our tests on 11 semiconductors with no atom heavier than tellurium, r²SCAN's split-off energies were typically 5% under the measured ones (in Carrier and Wei, arXiv:cond-mat/0403409), while its gaps are usually too narrow, and its spin splittings have had only one test against measurement (Sakano et al., arXiv:1205.3005)."}, "notes": ["The bands, and so the gap, were made self-consistent with spin–orbit coupling, with no atom moved.", "The crystal has an inversion, which with time reversal keeps every level twofold, so no band's spins are split.", "Coordinates of k are in the reciprocal axes of the conventional cell.", "The remaining notes are on the crystal's structure and ground state.", "The gap of a halide in r²SCAN+rVV10 is typically 25 to 35% too narrow, by our tests."], "structure": {"cell": {"a": 13.518, "b": 8.092, "c": 6.939, "beta": 110.42}, "sites": [["Li", "4i", 0.3335, 0, 0.8801], ["Cd", "2a", 0, 0, 0], ["Cd", "4h", 0, 0.2617, 0.5], ["Br", "4i", 0.1243, 0, 0.7475], ["Br", "4i", 0.3704, 0, 0.2602], ["Br", "8j", 0.1224, 0.2364, 0.2599]], "relaxed_in": "r²SCAN+rVV10", "starting_structure": "a calculated one from the Alexandria database"}, "values": {"r²SCAN_gap_without_the_coupling_eV": 3.34, "r²SCAN_gap_with_the_coupling_eV": 3.25, "valence_top_at": "zone-boundary point k = (0, 0, 0.5)", "conduction_bottom_at": "Γ", "valence_spin_splitting_meV": 0, "valence_spin_splitting_coefficient_α_eV_Å": 0, "conduction_spin_splitting_meV": 0, "conduction_spin_splitting_coefficient_α_eV_Å": 0}, "ground_state": {"method": "r²SCAN+rVV10", "program": "dft", "energy_above_hull_meV_per_atom": 28, "magnetic_order": "none"}, "notes_on_the_results": {"notes": ["Without the coupling, neither edge is a threefold level that lies clear of the other bands, so no split-off energy is given."]}, "run_times": {"this_property": ["r²SCAN single point (13 atoms, 30 k-points): 8 s on 4 vCPUs (Intel Xeon).", "r²SCAN single point (13 atoms, 126 k-points): 14 s on 16 vCPUs (Intel Xeon).", "r²SCAN single point with band energies (13 atoms, 30 k-points, bands at 77 k-points): 17 s on 16 vCPUs (Intel Xeon).", "r²SCAN single point with band energies (13 atoms, 30 k-points, bands at 34 k-points): 23 s on 4 vCPUs (Intel Xeon).", "r²SCAN+SOC single point with band energies (13 atoms, 30 k-points, with a search for the band edges over many further k-points): 28 s on 16 vCPUs (Intel Xeon).", "Together these used 18 vCPU-minutes."]}}